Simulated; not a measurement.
{"material": "amorphous Sn₆₅In₂₀W₁₅ oxide", "family": "amorphous oxide semiconductors", "design": {"base": "Sn", "second": "In", "second_percent": 20, "third": "W", "third_percent": 15, "fourth": null, "fourth_percent": 0}, "nominal_atomic_percent": {"In": 6.56, "O": 67.21, "Sn": 21.31, "W": 4.92}, "method": "One cell of this glass, which learned potentials quenched from the melt and DFT then relaxed. One cell's values scatter about the glass's. Springs kept the hot anions from pairing. So fast a quench leaves more disorder than a real glass has, and the composition may really crystallise or unmix. VASP then calculated the cells in r²SCAN+rVV10 at one k-point, without spin. A cell counts as relaxed if no force is over 0.15 eV/Å. A learned potential proposes how the ions follow a strain or a field, and directions in which it slides are pinned. That can leave one cell's modulus a fifth too high. The moduli are Voigt's averages, an upper bound. Neighbours are counted within 1.32 times the cation's usual distance to its three nearest anions, and their means are over the cations. The mean bond length averages each kind of bond's median. The formation energy is from the elements' crystals and molecules, whose runs had their own cutoff and k-meshes, with no correction. The electrons' responses are plain r²SCAN's. ε∞ is from our DFT code, by perturbation theory on a 3×3×3 mesh, with the cells as VASP had relaxed them. The ions' part of κ is VASP's, with Born charges from a finite field at one k-point. The spectrum is VASP's, of independent electrons on a 3×3×3 mesh, with the empty bands raised by HSE06's shift. Tauc's line is fitted where α is 30,000 to 200,000 per cm, and no gap is given where it ends well below the cells' lowest transitions. The index is at 633 nm, from our DFT code's ε∞, with that spectrum's dispersion.", "check_against_measurements": {"summary": "Against measurements on dense films and bulk glasses of oxides and oxynitrides, this method's mean error, and its root-mean-square error in a change, were: density 1% low and 5% (45 cases); Young's modulus 18% low and 21% (29 cases); index 1% high and 3% (34 cases); dielectric constant κ 3% low and 37% (76 cases); Tauc gap 13% low and 23% (31 cases, and 1 with no value). Over amorphous materials of all sorts, they were 1% high and 2% for 50 bond lengths, and 1% high and 13% for 53 coordination numbers. No formation energy or thermal conductivity was compared. Those cases had ε∞ from VASP's finite field at one k-point, so the index and κ with our DFT code's ε∞ haven't been compared with measurements.", "properties": {"density": {"bar": "met", "least_change_taken_as_resolved": "12%"}, "Young's modulus": {"bar": "missed, with an error in a change of 21% (23% among films), against a bar of 11% and 64% for predicting no change", "least_change_taken_as_resolved": "26%"}, "refractive index": {"bar": "missed, with an error in a change of 4.1% among films, against a bar of 3.5% and 19% for predicting no change", "least_change_taken_as_resolved": "7%"}, "dielectric constant κ": {"bar": "missed, with an error in a change of 37% (45% among films), against a bar of 15% and 90% for predicting no change", "least_change_taken_as_resolved": "57%"}, "mean bond length": {"bar": "missed, with an error in a change of 2.7% among films, against a bar of 2% and 22% for predicting no change", "least_change_taken_as_resolved": "4%"}, "mean coordination number": {"bar": "missed, with an error in a change of 13% (15% among films), against a bar of 10% and 69% for predicting no change", "least_change_taken_as_resolved": "17%"}}}, "atoms_in_the_cell": {"In": 8, "O": 69, "Sn": 21, "W": 5}, "density_g_per_cm3": 6.517, "mean_coordination": 5.647, "mean_bond_length_angstrom": 2.052, "formation_energy_ev_per_atom": -1.822, "static_dielectric_constant": 12.836, "refractive_index": 2.081, "tauc_gap_ev": 2.983, "electronic_dielectric_constant": 4.131, "hse06_gap_between_levels_at_gamma_ev": 2.666, "failures": ["It gave no elastic constants. They came out unstable, which this method's noise can cause."], "structure_from_the_learned_potential": {"cubic_cell_side_angstrom": 11.201, "positions_angstrom": {"In": [[1.55, 7.234, 8.994], [7.926, 10.226, 7.368], [5.301, 7.206, 8.116], [3.527, 10.835, 2.172], [3.099, 3.198, 2.195], [5.193, 4.078, 10.808], [8.861, 5.173, 3.84], [8.875, 9.823, 0.811]], "O": [[0.794, 8.204, 7.108], [10.586, 0.353, 2.899], [10.76, 3.388, 7.261], [6.046, 8.929, 7.22], [5.175, 2.379, 9.493], [5.179, 10.277, 3.387], [1.394, 11.067, 7.921], [9.911, 10.869, 8.47], [5.092, 0.137, 6.086], [10.411, 10.857, 11.042], [1.402, 5.02, 8.684], [1.824, 2.981, 4.689], [7.304, 6.411, 8.682], [10.143, 8.834, 4.763], [5.444, 2.875, 6.877], [1.03, 7.032, 1.105], [6.809, 0.037, 8.998], [3.208, 1.785, 6.417], [7.918, 3.55, 8.182], [9.034, 7.937, 11.131], [3.923, 1.492, 3.161], [6.905, 10.477, 0.571], [10.267, 3.733, 9.971], [7.487, 3.654, 10.881], [1.272, 0.852, 10.428], [9.916, 2.104, 0.693], [6.784, 5.191, 3.486], [3.172, 3.196, 0.067], [8.117, 10.033, 2.782], [5.418, 8.482, 9.868], [1.578, 10.429, 1.778], [3.041, 7.058, 10.466], [8.599, 6.725, 5.445], [7.529, 9.894, 5.302], [2.127, 4.93, 2.893], [1.575, 11.007, 4.537], [6.119, 7.784, 4.356], [10.473, 0.961, 5.646], [4.572, 4.866, 8.815], [9.696, 5.316, 0.626], [3.227, 7.236, 7.683], [10.366, 3.369, 4.382], [9.656, 5.746, 7.551], [3.451, 9.353, 5.937], [5.848, 5.823, 6.493], [1.592, 8.209, 3.951], [4.417, 9.291, 0.727], [8.143, 3.978, 5.535], [4.985, 4.128, 1.655], [10.799, 6.453, 9.53], [8.546, 7.074, 2.641], [4.073, 7.017, 1.89], [1.23, 2.152, 2.224], [10.766, 5.839, 3.268], [10.448, 8.955, 2.003], [3.115, 4.579, 6.504], [5.676, 6.19, 11.071], [4.268, 0.542, 0.334], [9.155, 8.456, 7.698], [6.683, 1.809, 1.509], [3.485, 6.655, 4.53], [6.559, 1.682, 4.124], [4.789, 3.801, 4.272], [3.884, 11.12, 8.983], [2.58, 2.713, 8.637], [0.742, 6.113, 5.728], [8.411, 3.705, 2.287], [0.688, 9.068, 9.676], [7.967, 1.155, 6.904]], "Sn": [[2.256, 6.865, 2.624], [4.694, 1.883, 5.027], [7.672, 5.195, 7.059], [6.673, 0.167, 2.556], [0.554, 1.528, 4.216], [2.335, 7.611, 5.894], [10.335, 7.458, 6.248], [6.355, 3.307, 2.823], [0.781, 4.608, 4.384], [5.29, 5.849, 4.563], [5.5, 9.48, 5.34], [5.437, 10.48, 10.38], [3.22, 1.556, 10.16], [6.724, 1.958, 8.262], [10.294, 7.006, 1.566], [0.308, 0.795, 1.116], [9.33, 2.446, 6.089], [8.993, 7.271, 9.295], [0.352, 9.791, 3.463], [8.176, 8.423, 4.067], [3.22, 11.082, 7.025]], "W": [[3.851, 3.597, 7.693], [9.017, 3.648, 0.554], [4.489, 7.499, 0.151], [0.249, 10.732, 9.301], [10.895, 4.608, 8.587]]}}, "structure_relaxed_by_dft": {"cubic_cell_side_angstrom": 11.146, "positions_angstrom": {"In": [[1.562, 7.212, 9.039], [7.86, 10.138, 7.365], [5.265, 7.109, 8.113], [3.504, 10.77, 2.174], [3.104, 3.183, 2.192], [5.168, 4.076, 10.735], [8.839, 5.159, 3.776], [8.812, 9.799, 0.829]], "O": [[0.776, 8.175, 7.11], [10.51, 0.372, 2.908], [10.771, 3.326, 7.191], [5.996, 8.848, 7.218], [5.111, 2.381, 9.395], [5.152, 10.214, 3.393], [1.337, 11.054, 7.854], [9.808, 10.794, 8.436], [5.051, 0.136, 6.076], [10.332, 10.827, 10.989], [1.434, 5.038, 8.617], [1.856, 2.978, 4.661], [7.269, 6.284, 8.642], [10.083, 8.786, 4.76], [5.454, 2.9, 6.821], [1.043, 7.017, 1.033], [6.752, 0.03, 8.991], [3.219, 1.825, 6.425], [7.99, 3.45, 8.002], [8.991, 7.929, 11.077], [3.928, 1.47, 3.155], [6.822, 10.388, 0.602], [10.211, 3.723, 9.89], [7.448, 3.595, 10.72], [1.244, 0.863, 10.378], [9.888, 2.112, 0.679], [6.757, 5.194, 3.434], [3.135, 3.214, 0.06], [8.094, 10.005, 2.802], [5.439, 8.423, 9.862], [1.552, 10.374, 1.796], [3.102, 6.922, 10.454], [8.552, 6.673, 5.417], [7.478, 9.826, 5.305], [2.132, 4.927, 2.853], [1.561, 10.987, 4.577], [6.074, 7.745, 4.324], [10.385, 0.953, 5.637], [4.581, 4.871, 8.758], [9.62, 5.33, 0.567], [3.202, 7.225, 7.691], [10.342, 3.364, 4.353], [9.63, 5.67, 7.477], [3.409, 9.304, 5.914], [5.813, 5.792, 6.429], [1.582, 8.191, 3.936], [4.324, 9.236, 0.737], [8.082, 3.938, 5.419], [4.993, 4.069, 1.626], [10.743, 6.415, 9.47], [8.5, 7.052, 2.611], [4.105, 6.958, 1.949], [1.24, 2.144, 2.219], [10.748, 5.843, 3.229], [10.403, 8.927, 2.005], [3.104, 4.586, 6.448], [5.755, 6.159, 11.077], [4.232, 0.566, 0.344], [9.073, 8.369, 7.692], [6.721, 1.791, 1.498], [3.44, 6.622, 4.533], [6.565, 1.676, 4.12], [4.767, 3.786, 4.228], [3.816, 11.046, 8.943], [2.53, 2.743, 8.602], [0.728, 6.08, 5.719], [8.386, 3.723, 2.219], [0.715, 9.049, 9.661], [7.863, 1.085, 6.836]], "Sn": [[2.24, 6.865, 2.586], [4.697, 1.888, 5.009], [7.639, 5.163, 6.95], [6.636, 0.169, 2.569], [0.526, 1.56, 4.223], [2.308, 7.563, 5.903], [10.275, 7.424, 6.25], [6.374, 3.295, 2.802], [0.805, 4.6, 4.358], [5.244, 5.824, 4.502], [5.456, 9.414, 5.341], [5.372, 10.425, 10.338], [3.176, 1.567, 10.109], [6.683, 1.929, 8.212], [10.252, 6.995, 1.531], [0.301, 0.796, 1.128], [9.228, 2.422, 6.104], [8.922, 7.182, 9.285], [0.334, 9.763, 3.494], [8.124, 8.376, 4.054], [3.162, 11.042, 6.976]], "W": [[3.821, 3.584, 7.637], [8.978, 3.639, 0.469], [4.528, 7.439, 0.198], [0.218, 10.695, 9.258], [10.882, 4.576, 8.493]]}}, "run_times": ["r²SCAN response to a field in our DFT code, 4 runs (98 to 103 atoms): 30 to 35 s each on one H100."]}